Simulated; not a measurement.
{"formula": "Sr2Pt2Sn3", "space_group": "C2/m", "property": "Bader charges", "method": {"name": "r²SCAN, with Bader's analysis of the density", "program": "our DFT code", "known_error": "In our tests on over 100 crystals, our DFT code's and VASP's mean charges of an element differed by 0.01 e in the median, and by about 0.3 e at most, in perchlorates, where our DFT code's match a calculation with all the electrons."}, "notes": ["Sites are numbered by element in the order of the structure's list, and are given only where an element's atoms differ by 0.05 e or more.", "A Bader charge is not an oxidation state: in a salt it's usually smaller, and in an alloy it also counts how the atoms share the space.", "Our own script averages the atoms' charges, and gives any maximum of the density on a bond between two like atoms of a non-metal or metalloid to those atoms.", "Electrons between the atoms, as in an electride, count as an atom's unless the density has a maximum there.", "The values leave out spin–orbit coupling."], "structure": {"cell": {"a": 11.501, "b": 4.38, "c": 7.793, "beta": 116.57}, "sites": [["Sr", "4i", 0.3547, 0, 0.2123], ["Pt", "4i", 0.3594, 0, 0.7683], ["Sn", "2a", 0, 0, 0], ["Sn", "4i", 0.1294, 0, 0.4446]], "relaxed_in": "r²SCAN", "starting_structure": "a calculated one from the Alexandria database"}, "values": {"mean_charges_e": {"Sr": 1.36, "Pt": -1.41, "Sn": 0.03}, "charges_of_unlike_sites_e": {"Sn1": -0.13, "Sn2": 0.12}, "mean_basin_volumes_Å3": {"Sr": 19.7, "Pt": 28.4, "Sn": 26.4}}, "ground_state": {"method": "r²SCAN", "program": "our DFT code", "energy_above_hull_meV_per_atom": 114, "magnetic_order": "none"}, "run_times": {"this_property": ["Our DFT code, r²SCAN single point with Bader charges (7 atoms, 525 k-points): 11 s on 16 vCPUs (AMD EPYC)."]}}